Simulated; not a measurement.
{"formula": "MnSb2O6", "space_group": "C2/m", "property": "relaxed structure and formation energy", "method": {"name": "r²SCAN+U (U = 1.7 eV on Mn)", "program": "dft", "known_error": "On oxides and halides with a U in our tests, it missed measured formation enthalpies by 0.03 eV per atom and volumes by 1% on average. Its competing phases and elements may have used any of our builds. Put on one zero, their energies agreed within 0.13 meV per atom in nine of ten, but about one magnetic run in fifty ended in another state."}, "notes": ["A learned potential took the relaxation's first steps, and DFT finished it. No distortion of lower symmetry was looked for, except any that an order of spins or orbitals brings, so the crystal may be unstable against one.", "The values with spin–orbit coupling rest on a further run, with no atom moved and the spins started along c. All the others leave it out.", "The hull is built from a list of measured and predicted phases of these elements, in the same method. Most of those were relaxed by a learned potential and then loosely by DFT, which in a few left the potential's cell as it was.", "The energies of the metals with a U, and of O₂, F₂ and Cl₂, each have a shift that is fitted to measured formation enthalpies.", "A label such as Sb1 counts that element's sites, in the structure's order.", "The formation energy is relative to Mn's fitted energy, rhombohedral Sb and O₂'s fitted energy.", "r²SCAN+U can choose the wrong magnetic order, or give one to a crystal that really has none."], "caution": "Some of these results are doubtful; see the notes after them.", "values": {"formation_energy_eV_per_atom": -1.731, "energy_above_hull_meV_per_atom": 60, "band_gap_eV": 0.0, "states_at_fermi_level_per_eV_per_atom": 0.12, "unenhanced_sommerfeld_coefficient_mJ_per_K2_per_mol_of_atoms": 0.28, "density_g_per_cm3": 6.14, "volume_Å3_per_atom": 11.85, "magnetic_order": "antiferromagnetic", "kind_of_order_is_decided_in_this_method": true, "net_moment_μB_per_formula_unit": 0.0, "formation_energy_with_spin_orbit_eV_per_atom": -1.722, "band_gap_with_spin_orbit_eV": 0.0, "states_at_fermi_level_with_spin_orbit_per_eV_per_atom": 0.12, "dimensions_of_bonding": 3, "is_polar": false, "nearest_neighbours_Å": {"Sb–O": 1.88, "Mn–O": 2.02}, "neighbours": {"Mn": "6 O at 2.02 to 2.21 Å [MnO₆ octahedron, angles 74 to 102°]", "Sb1, Sb2 and Sb3": "6 O at 1.88 to 2.11 Å [SbO₆ octahedron, uneven bonds, angles 77 to 102°]", "O1": "3 Sb (1 at 2.09 and 2 at 2.11 Å)", "O2 and O3": "2 Sb at 1.97 to 2.03 Å and 1 Mn at 2.15 to 2.21 Å", "O4": "1 Sb at 1.88 Å and 2 Mn at 2.02 and 2.06 Å", "O5": "2 Sb at 1.99 and 2.01 Å and 1 Mn at 2.14 Å"}, "shortest_distances_of_other_pairs_Å": {"Mn–Mn": 3.0, "Sb–Sb": 3.09, "Mn–Sb": 3.23}, "lowest_mixture_of_other_formulas": [{"formula": "MnSbO4", "space_group": "Cmmm", "share_of_atoms": 0.667, "formation_energy_eV_per_atom": -1.83, "structure_is_by_analogy": true}, {"formula": "SbO2", "space_group": "C2/c", "share_of_atoms": 0.333, "formation_energy_eV_per_atom": -1.597, "structure_is_from": "the Materials Project"}], "energy_above_that_mixture_meV_per_atom": 21}, "measured": ["Measured on Mn(SbO3)2 (P321): band gap 1.78 eV (nanostructure, photoacoustic spectroscopy).", "Measured on MnSb2O6 (trigonal chiral layered, P321): saturation moment per atom 0.5444 μB (powder, in a saturating field, 2.4 K, pulsed-field magnetisation).", "Measured on MnSb2O6 (P321): volume 11.73 Å³/atom (diffraction).", "Measured on MnSb2O6 (P321): volume 11.75 Å³/atom (diffraction)."], "structure": {"cell": {"a": 9.112, "b": 6.824, "c": 7.331, "beta": 110.65}, "sites": [["Mn", "4i", 0.3405, 0, 0.343], ["Sb", "2a", 0, 0, 0], ["Sb", "2c", 0, 0, 0.5], ["Sb", "4i", 0.3276, 0, 0.8224], ["O", "4g", 0, 0.3065, 0], ["O", "4i", 0.0927, 0, 0.2861], ["O", "4i", 0.2246, 0, 0.0223], ["O", "4i", 0.4336, 0, 0.6434], ["O", "8j", 0.1632, 0.1872, 0.659]], "relaxed_in": "r²SCAN+U (U = 1.7 eV on Mn)", "before_relaxation": {"source": "a calculated one from the Materials Project", "space_group": "C2/m", "cell": {"a": 9.236, "b": 6.948, "c": 7.407, "beta": 110.7}, "sites": [["Mn", "4i", 0.339, 0, 0.3388], ["Sb", "2a", 0, 0, 0], ["Sb", "2c", 0, 0, 0.5], ["Sb", "4i", 0.3279, 0, 0.8208], ["O", "4g", 0, 0.3076, 0], ["O", "4i", 0.0947, 0, 0.2871], ["O", "4i", 0.2256, 0, 0.0246], ["O", "4i", 0.4327, 0, 0.6381], ["O", "8j", 0.1628, 0.1866, 0.66]]}}, "notes_on_the_results": {"notes": ["The states at the Fermi level are averaged over about 0.1 eV. Its bands overlap so little that this average may be what gives it most of them, so they and the Sommerfeld coefficient are only rough.", "Through its 6 O, Mn shares edges with 1 Mn and 1 Sb, and corners with 8 Sb. Through its 6 O, Sb1 shares edges with 2 Mn, and corners with 8 Sb (Sb–O–Sb 129 to 133°). Through its 6 O, Sb2 shares edges with 2 Sb, and corners with 6 Mn and 2 Sb (Sb–O–Sb 133°). Through its 6 O, Sb3 shares edges with 2 Sb, and corners with 5 Mn and 3 Sb (Sb–O–Sb 129 to 132°).", "The crystal lies 60 meV per atom above another structure of this formula, a measured one (COD 1530956) in space group P321. That structure has a formation energy of −1.791 eV per atom and 11.9 Å³ per atom, and is listed with 27 atoms in its primitive cell. On its own mesh of k-points, that structure's gap is 1.1 eV in r²SCAN+U (a full calculation may find another magnetic order, and a gap that differs by about 1 eV).", "Occupations of the d shells' natural orbitals, out of 1 for each spin, with U = 1.7 eV on Mn: Mn, majority 1.00, 0.99 × 2, 0.97, 0.94 and minority 0.11, 0.10, 0.03 × 3.", "The electrons with a U may settle in several states, and this is the lowest that a search found in this cell.", "It has no gap, as the valence and conduction bands overlap, by at least 0.06 eV.", "With spin–orbit coupling it has no gap, as the valence and conduction bands overlap by at least 0.06 eV. Without it there is none, as they overlap by at least 0.06 eV. The two overlaps come from different k-points, so a change in them needn't all be the coupling's.", "The crystal comes out as a metal with its U, which suits insulators: a U favours moments, and an order of charges or orbitals that would open a gap can be missed."]}, "run_times": {"relaxation_and_ground_state": ["The learned potential PET-OMat, first guess at the structure, which DFT may not use (18 atoms): 10 s on 4 vCPUs (AMD EPYC).", "r²SCAN+U single point, 2 runs (18 atoms, 48 k-points, spin-polarised): 21 to 22 s each on 4 vCPUs (AMD EPYC).", "r²SCAN+U single point, 20 runs (spin-polarised): from 7 s (18 atoms, 96 k-points, light settings) to 93 s (36 atoms, 240 k-points) on 16 vCPUs (AMD EPYC), summing to 7.0 min.", "r²SCAN+U search for the lowest filling of the orbitals, 2 runs (spin-polarised, light settings): 22 s (36 atoms, 6 k-points) and 36 s (18 atoms, 16 k-points) on 4 vCPUs (AMD EPYC).", "r²SCAN+U relaxation, 2 runs (spin-polarised): 44 s (18 atoms, 192 k-points, 8 steps) and 69 s (36 atoms, 96 k-points, 5 steps) on 16 vCPUs (AMD EPYC).", "r²SCAN+U single point with band energies, 3 runs (36 atoms, 240 k-points, spin-polarised): from 84 s (bands at 15 k-points) to 3.7 min (bands at 314 k-points) on 16 vCPUs (AMD EPYC), summing to 7.0 min.", "r²SCAN+U single point with density of states (36 atoms, 54 k-points, 432-point k-mesh for the density of states, spin-polarised): 84 s on 16 vCPUs (AMD EPYC).", "r²SCAN+U+SOC single point with density of states (36 atoms, 54 k-points, 432-point k-mesh for the density of states): 5.4 min on 16 vCPUs (AMD EPYC).", "r²SCAN+U+SOC single point with band energies (36 atoms, 54 k-points, bands at 15 k-points): 2.0 min on 16 vCPUs (AMD EPYC).", "Together these used 6.7 vCPU-hours."]}}